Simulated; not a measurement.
{"formula": "TlMn3S5", "space_group": "P-1", "property": "band gap", "method": {"name": "HSE06, without phonons or spin–orbit coupling", "program": "dft", "known_error": "In our tests on 44 magnetic insulators of 3d metals, HSE06 missed the measured gap, mostly an edge of absorption, by 0.7 eV on average, and was usually too wide."}, "notes": ["Whether the gap is direct is judged in the zone of the magnetic cell, which is twice as large as the crystal's primitive cell and folds its bands.", "Spin–orbit coupling, which is left out, may narrow or close this gap.", "In our tests on 202 insulators with thallium, it took 0.15 eV off the gap in the median, and up to 1.0.", "HSE06 can hold up moments and open a false gap in a compound that is really a metal, as many with one d electron or a mixed valence are.", "HSE06 with spin–orbit coupling isn't set up here for magnets.", "The remaining notes are on the crystal's structure and ground state.", "Without a U, r²SCAN can turn an insulating sulfide or selenide with moments into a metal, as r²SCAN did GaV₄S₈ in our tests, though most such metals had no gap in HSE06 either.", "r²SCAN can give a metal moments that are too large, or that the real one lacks, and can choose the wrong order.", "r²SCAN's large moments on Mn made several metals' volumes over 5% too large in our tests."], "caution": "The crystal's structure or ground state is in some doubt; see the notes after the results.", "values": {"band_gap_eV": 0.31, "gap_type": "indirect", "least_direct_gap_eV": 0.49, "band_gap_with_spin_orbit_eV": null}, "structure": {"cell": {"a": 3.579, "b": 10.014, "c": 10.785, "alpha": 106.81, "beta": 97.05, "gamma": 98.84}, "sites": [["Tl", "2i", 0.0473, 0.8375, 0.3215], ["Mn", "1a", 0, 0, 0], ["Mn", "1h", 0.5, 0.5, 0.5], ["Mn", "2i", 0.2148, 0.7569, 0.7243], ["Mn", "2i", 0.2542, 0.5593, 0.8919], ["S", "2i", 0.0994, 0.504, 0.6552], ["S", "2i", 0.1251, 0.2642, 0.1018], ["S", "2i", 0.3701, 0.2413, 0.4245], ["S", "2i", 0.3705, 0.6135, 0.1229], ["S", "2i", 0.4345, 0.0003, 0.8468]], "relaxed_in": "r²SCAN", "starting_structure": "a calculated one from the Open Quantum Materials Database"}, "ground_state": {"method": "r²SCAN", "program": "dft", "energy_above_hull_meV_per_atom": 0, "band_gap_eV": 0.0, "band_gap_with_spin_orbit_eV": 0.0, "magnetic_order": "antiferromagnetic"}, "notes_on_the_results": {"notes": ["The remaining notes are on the crystal's structure and ground state.", "The crystal's relaxation began in space group C2/m with 18 atoms in the primitive cell, and didn't keep that symmetry.", "Against the structure on which the magnetic orders were first compared, the lowest one's relaxation strains the crystal by up to 3.2% and shifts atoms by up to 0.22 Å."]}, "run_times": {"this_property": ["HSE06 single point with band energies, 3 runs (36 atoms, 12 k-points, spin-polarised): from 1.9 min (bands at 7 k-points) to 2.2 min (bands at 10 k-points) on 32 vCPUs (Intel Xeon), summing to 6.2 min.", "PBEsol+U single point, 2 runs (36 atoms, 6 k-points, spin-polarised): 19 to 25 s each on 4 vCPUs (Intel Xeon).", "PBEsol+U search for the lowest filling of the orbitals (36 atoms, 6 k-points, spin-polarised, light settings): 2.0 min on 4 vCPUs (Intel Xeon).", "Together these used 3.5 vCPU-hours."]}}